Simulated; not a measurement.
{"series": "N between the atoms in 3C-SiC, at each charge, as a scatterer of heat", "what_changes": "the charge", "about": "These values are gathered from the members' own records, and the series may have further members that aren't given here. A pair of members is compared in the methods that have both. The methods disagree on it if two put it in opposite orders, each by more than any stated margin, and it's otherwise too close to tell if one is within that margin. Signs are counted likewise. A percentage is null where the mean size is within the margin. Agreement between methods doesn't show that they're right.", "quantities": [{"quantity": "the thermal resistivity that 1e20 defects per cm³ add at 300 K, in m K/kW", "methods_and_checks": ["Each value is from VASP's force constants in that method, our T-matrix for one defect, and phono3py's Boltzmann equation, with our own sum over the three lowest branches. HSE06 and PBEsol take part of their force constants from r²SCAN, so the three aren't independent. Scattering by free carriers is left out, and for dopants that give them the measured added resistivity is typically four times r²SCAN's. For other impurities r²SCAN's is typically off by a factor of 1.6, either way. Both missed our pass mark of 1.5. Defects nearly always lower the conductivity, so the tally of signs says little here."], "members": [{"member": "a charge of +1", "r²SCAN": 1.92, "HSE06": 2.12, "PBEsol": 2.91}, {"member": "a charge of 0", "r²SCAN": 2.44, "HSE06": 2.52}], "agreement": {"all methods": {"on_each_member's_sign": {"agree": 2, "disagree": 0}, "on_each_pair's_order": {"agree": 1, "disagree": 0}}, "HSE06 against r²SCAN": {"on_each_member's_sign": {"agree": 2, "disagree": 0}, "on_each_pair's_order": {"agree": 1, "disagree": 0}, "mean_difference": 0.14, "mean_absolute_difference_as_percent_of_the_mean_size": 6.4, "mean_absolute_difference_in_changes_between_members_as_percent_of_their_mean_size": 23.1}}}, {"quantity": "the fall in the conductivity, as a mean over directions, at 300 K with 1e20 defects per cm³, in per cent", "methods_and_checks": ["Each value is from VASP's force constants in that method, our T-matrix for one defect, and phono3py's Boltzmann equation, with our own sum over the three lowest branches. HSE06 and PBEsol take part of their force constants from r²SCAN, so the three aren't independent. Scattering by free carriers is left out, and for dopants that give them the measured added resistivity is typically four times r²SCAN's. For other impurities r²SCAN's is typically off by a factor of 1.6, either way. Both missed our pass mark of 1.5. Defects nearly always lower the conductivity, so the tally of signs says little here."], "members": [{"member": "a charge of +1", "r²SCAN": 47.9, "HSE06": 52.3, "PBEsol": 57.4}, {"member": "a charge of 0", "r²SCAN": 53.8, "HSE06": 56.6}], "agreement": {"margin": 1.0, "all methods": {"on_each_member's_sign": {"agree": 2, "disagree": 0}, "on_each_pair's_order": {"agree": 1, "disagree": 0}}, "HSE06 against r²SCAN": {"on_each_member's_sign": {"agree": 2, "disagree": 0}, "on_each_pair's_order": {"agree": 1, "disagree": 0}, "mean_difference": 3.6, "mean_absolute_difference_as_percent_of_the_mean_size": 7.1, "mean_absolute_difference_in_changes_between_members_as_percent_of_their_mean_size": 27.1}}}]}